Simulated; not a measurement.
{"formula": "C2H7FeO8P", "space_group": "P2_1/c", "property": "surface energy and band edges", "of": {"face": "(0 0 1)", "termination": "half a plane of H4O4, with C2PO (out of C2H2PO3) at 1.11 Å, H (out of HO2) at 1.56 Å, half a plane of H at 1.79 Å, 2 O (out of HO2) at 2.06 Å, H2O2 (out of C2H2PO3) at 2.49 Å, O at 2.83 Å, FeH at 3.50 Å, half a plane of H4O4 at 3.69 Å and FeH at 3.83 Å beneath it as cut"}, "method": {"name": "r²SCAN+U+rVV10 (U = 2.5 eV on Fe) on a slab", "program": "dft"}, "notes": ["The cut isn't flat, but goes round some atoms.", "The cut breaks 2.3 Fe–O (2.07 Å) bonds per nm², besides 11.5 H···O (1.54 to 1.80 Å) hydrogen bonds, for the two new faces together.", "In the slab's middle, the orbitals that have a U started from the crystal's own filling. Near its faces they went on from a thinner slab's, which had started from that too. The free atoms were slightly shaken. The outer ions' other fillings weren't searched, and one may lie lower.", "The slab is bare and stoichiometric. A learned potential (PET-OMat) chose its cut and starting positions, from which r²SCAN+U+rVV10 relaxed it, with its middle held.", "The remaining notes are on the crystal's structure and ground state.", "In our tests on oxides, the gap in r²SCAN with a U missed measured ones by 0.5 eV on average, and was about as often too wide as too narrow.", "r²SCAN+U+rVV10 can choose the wrong magnetic order, or give one to a crystal that really has none."], "caution": "Some of these results are doubtful; see the notes after them.", "structure": {"cell": {"a": 5.64, "b": 15.359, "c": 7.762, "beta": 108.23}, "sites": [["Fe", "4e", 0.2344, 0.1335, 0.4798], ["H", "4e", 0.0126, 0.7253, 0.7552], ["H", "4e", 0.0389, 0.5693, 0.8283], ["H", "4e", 0.2165, 0.6304, 0.9756], ["H", "4e", 0.2113, 0.6951, 0.497], ["H", "4e", 0.273, 0.072, 0.9967], ["H", "4e", 0.4605, 0.5191, 0.1496], ["H", "4e", 0.4458, 0.5569, 0.714], ["C", "4e", 0.1381, 0.5726, 0.3588], ["C", "4e", 0.2044, 0.6685, 0.3647], ["P", "4e", 0.4856, 0.1818, 0.1658], ["O", "4e", 0.0207, 0.0427, 0.2819], ["O", "4e", 0.028, 0.7138, 0.2195], ["O", "4e", 0.0482, 0.6271, 0.8865], ["O", "4e", 0.2577, 0.5284, 0.4934], ["O", "4e", 0.2837, 0.1383, 0.0027], ["O", "4e", 0.437, 0.2227, 0.6692], ["O", "4e", 0.4556, 0.0441, 0.6605], ["O", "4e", 0.4948, 0.6342, 0.1563]], "relaxed_in": "r²SCAN+U+rVV10 (U = 2.5 eV on Fe)", "starting_structure": "a measured one from the Crystallography Open Database", "slab": {"atoms": 228, "thickness_A": 22.1, "surface_cell": {"a": 5.64, "b": 15.36, "gamma": 90.0}}}, "values": {"surface_energy_J_per_m2": null, "ionisation_energy_eV": null, "electron_affinity_eV": null}, "ground_state": {"method": "r²SCAN+U+rVV10", "program": "dft", "energy_above_hull_meV_per_atom": 92, "magnetic_order": "antiferromagnetic", "kind_of_order_is_decided_in_this_method": false}, "notes_on_the_results": {"notes": ["The slab, or the cell that it's set against, may not have kept the crystal's state of spins and orbitals. More than 3.5 Å below the face, neighbouring atoms move 0.7 Å against each other as the slab relaxes, so it may no longer be a piece of this crystal. So its figures are unreliable, and none is given as a value.", "The remaining notes are on the crystal's structure and ground state.", "The magnetic order is undecided, since the lowest states are too close to rank with confidence."], "on_the_method": {"known_error": "None applies, since it gives no value."}}, "run_times": {"this_property": ["The learned potential PET-OMat, first guess at the structure, which DFT may not use (76 atoms): 14 s on 4 vCPUs (Intel Xeon).", "The learned potential PET-OMat, screening and relaxations of candidate slabs, 6 runs: from 11 s (at most 96 atoms) to 15 min (at most 200 atoms, 4 faces) on 16 vCPUs (AMD EPYC), summing to 38 min.", "r²SCAN+U+rVV10 relaxation in a fixed cell, 8 runs (spin-polarised): from 1.8 min (76 atoms, 32 k-points, 7 steps) to 21 min (228 atoms, 6 k-points, cell with vacuum, 23 steps) on 16 vCPUs (AMD EPYC), summing to 42 min.", "r²SCAN+U+rVV10 single point, 9 runs (spin-polarised): from 19 s (76 atoms, 6 k-points, cell with vacuum) to 3.1 min (228 atoms, 8 k-points, cell with vacuum) on 16 vCPUs (AMD EPYC), summing to 11 min.", "r²SCAN+U+rVV10 single point with band energies, 4 runs (spin-polarised): from 14 s (76 atoms, 10 k-points, bands at 1 k-point) to 10 min (228 atoms, 8 k-points, bands at 22 k-points, cell with vacuum) on 16 vCPUs (AMD EPYC), summing to 15 min.", "HSE06 single point with band energies (76 atoms, 10 k-points, bands at 1 k-point, spin-polarised): 46 s on 32 vCPUs (AMD EPYC).", "HSE06 single point (76 atoms, 6 k-points, spin-polarised, cell with vacuum): 68 min on 16 vCPUs (AMD EPYC).", "Together these used 46 vCPU-hours.", "These runs were for 3 cuts of its faces together."]}}